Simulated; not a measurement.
{"property": "hyperfine couplings of a paramagnetic defect, as ESR and ENDOR would see them", "host": "wurtzite GaN", "formula": "GaN", "defect": "Ge on a site of Ga next to Li on a site of Ga", "symbol": "Ge_Ga–Li_Ga", "charge": 0, "spin_S": "1/2", "method": "Every coupling is calculated by DFT, and not measured, in the plane-wave PAW program VASP 6.6.1 (a patched build), with the tensors as in Szász, Hornos, Marsman and Gali (Phys. Rev. B 88, 075202). Each is under its method's name: the screened hybrid HSE06; DD-PBE0, an unscreened hybrid with a share of 1/ε∞ = 0.184 of exact exchange (with ε∞ from r²SCAN in our DFT code); the meta-GGA r²SCAN; or the GGA PBEsol. With less exact exchange a trapped carrier tends to spread further. The cell has 156 sites, on r²SCAN's lattice from our DFT code, with the Γ point alone, a cutoff of 435 eV and the PAW files Ga_d_GW, Ge_d_GW, Li_sv_GW and N. The starting structure and the spin came from an earlier search over sites, shapes and spins, in r²SCAN and HSE06 in our DFT code. HSE06 relaxed it at that spin, aiming at forces under 0.05 eV/Å. Each method was then made self-consistent at that one structure and spin, from HSE06's orbitals. To show the one k-point's error, which is probably smaller in the hybrids, PBEsol was also run on a 2×2×2 Monkhorst–Pack mesh. The contact term includes VASP's perturbative term for the core's polarisation at N, which VASP finds with a GGA's potential in every method. It leaves out the frozen core's polarisation at Ga and Ge. The calculation is scalar-relativistic, with no spin–orbit coupling, and so has no g shift and no orbital term. It has no vibrations either. Nuclear spins, moments and abundances are from EasySpin's table, after Stone (IAEA INDC(NDS)-0658 and 0650).", "lab_check": "For nuclei other than transition-metal guests' own, the method passed its check against 73 measured couplings of 45 centres: HSE06's median error in a coupling's size was 7%, with 65 within 30%. DD-PBE0's was 7%, r²SCAN's 10% and PBEsol's 19%. HSE06's median error in 16 measured quadrupole couplings' sizes was 8%, and 58 of 71 centres had the point group of their source's model. Signs weren't checked, and many of the measured values were read from abstracts or from others' tables. Another 8 measured centres have no finished calculation.", "known_error": "In tests in HSE06 on a few centres, the largest coupling of the atom with the most spin changed by up to 7% in a cell twice as large (5 centres, in SiC, AlN, Si₃N₄ and HfO₂), by up to 3% with a higher cutoff and finer grids (9 centres), and by under 1% when relaxed further (10). In the first two of those tests, weaker couplings changed by up to 11% and 6%. All of those were at the Γ point. For five more centres in smaller cells of InGaZnO₄, In₂O₃ and ZnO, three of them at a mean-value point, the higher cutoff and finer grids changed none by over 4%. In narrower gaps the spin reaches further, and the errors are larger: for Se⁺ in Si, in PBEsol, 512 sites on a mesh changed the nearest Si's coupling by about 20%, and a weaker one by over a factor of two. Each PAW file was tested on a few small radicals or free ions, against all-electron X2C in PySCF in the same functional, with the coupling's operator by our own code. Each isotope below has VASP's error in a for the worst test with s-like spin, and for the worst with pure p or d spin, whose a comes from polarisation alone, where there was such a test. Those errors are percentages of the all-electron HSE06 value, and a positive one lies on the side away from zero. With p or d spin, much of r²SCAN's and PBEsol's difference from HSE06 in a is this error in the core's treatment, so b and the atoms' spins compare the functionals more fairly. The field gradients weren't tested in that way. Quadrupole couplings of B, Zn, Ga, Ge and In may be somewhat off. Searching 61 defects again, with three times the random moves, found a lower state at 7 of their 183 stable charges (4%).", "definitions": "Couplings are for H = S·A·I, with the state's whole spin S, and include the sign of the isotope's magnetic moment. The isotropic part a is the contact term. The axial part b is half of the dipolar principal value of largest size, so an axial tensor has a + 2b along its axis and a − b across it. At g = 2, 28.0 MHz splits a line by 1 mT. Vzz is the electric field gradient's principal value of largest size, and η is |Vxx − Vyy|/|Vzz|. In the methods other than HSE06, b and Vzz are from the principal values whose axes lie nearest to HSE06's. An atom's spin is the net spin, in electrons, of all the space that is nearer to it than to any other atom, so a vacancy's is shared among its neighbours. The parts by angular momentum are those within its PAW sphere, which misses much of a diffuse orbital and can take in some of a neighbour's. Places are in Å from the defect's middle. They and the axes are in the Cartesian frame of the primitive cell below. A small v is a vacancy.", "notes": ["The quadrupole coupling of Li may be somewhat too large. "], "structure_in_HSE06": {"in_words": "One Ge lies on a 4-fold site of Ga, with 4 N at 1.83 to 1.89 Å. One Li lies on a 4-fold site of Ga, with 4 N at 1.95 to 2.43 Å. Those two atoms are 2.99 Å apart.", "atoms_as_element_x_y_z_spin": ["Ge 0.00 -0.93 -1.17 0.00", "Li 0.00 0.93 1.17 0.02", "N 0.00 -1.01 0.66 0.01", "N 0.00 0.85 -1.81 0.00", "N -1.54 -1.80 -1.83 0.00", "N 1.54 -1.81 -1.83 0.00", "N 1.66 1.87 0.76 0.02", "N -1.66 1.87 0.76 0.02", "N 0.00 0.93 3.60 0.79"]}, "spin_on_all_atoms_by_element": {"HSE06": {"Ga": -0.02, "Ge": 0.0, "Li": 0.02, "N": 1.0}, "DD-PBE0": {"Ga": -0.01, "Ge": 0.0, "Li": 0.02, "N": 0.99}, "r²SCAN": {"Ga": -0.02, "Ge": 0.0, "Li": 0.02, "N": 1.0}, "PBEsol": {"Ga": 0.0, "Ge": 0.0, "Li": 0.02, "N": 0.98}, "PBEsol on the mesh": {"Ga": 0.01, "Ge": 0.0, "Li": 0.02, "N": 0.97}}, "isotopes": {"⁷Li": {"I": "3/2", "γ/2π_MHz/T": 16.548, "Q_barn": -0.04, "natural_abundance_percent": 92.41, "tests_on_radicals": {"with s-like spin": {"all_electron_a_in_HSE06_MHz": 385, "VASP's_error_percent": {"HSE06": -5, "r²SCAN": -7, "PBEsol": -4}}}}, "⁷³Ge": {"I": "9/2", "γ/2π_MHz/T": -1.49, "Q_barn": -0.19, "natural_abundance_percent": 7.73, "tests_on_radicals": {"with s-like spin": {"all_electron_a_in_HSE06_MHz": -209, "VASP's_error_percent": {"HSE06": -3, "r²SCAN": -4, "PBEsol": 0}}, "with pure p spin": {"all_electron_a_in_HSE06_MHz": -60.2, "VASP's_error_percent": {"HSE06": -12, "r²SCAN": -18, "PBEsol": 1}}, "VASP's_error_in_b_in_HSE06_percent": -1}}, "¹⁴N": {"I": "1", "γ/2π_MHz/T": 3.078, "Q_barn": 0.02044, "natural_abundance_percent": 99.632, "tests_on_radicals": {"with s-like spin": {"all_electron_a_in_HSE06_MHz": 127, "VASP's_error_percent": {"HSE06": 2, "r²SCAN": 13, "PBEsol": 5}}, "with pure p spin": {"all_electron_a_in_HSE06_MHz": 26.2, "VASP's_error_percent": {"HSE06": 6, "r²SCAN": 67, "PBEsol": 22}}, "VASP's_error_in_b_in_HSE06_percent": 3}}, "⁶⁹Ga": {"I": "3/2", "γ/2π_MHz/T": 10.248, "Q_barn": 0.171, "natural_abundance_percent": 60.108, "tests_on_radicals": {"with s-like spin": {"all_electron_a_in_HSE06_MHz": 1783, "VASP's_error_percent": {"HSE06": -1, "r²SCAN": -3, "PBEsol": 0}}, "with pure p spin": {"all_electron_a_in_HSE06_MHz": -310, "VASP's_error_percent": {"HSE06": 22, "r²SCAN": 31, "PBEsol": 5}}, "VASP's_error_in_b_in_HSE06_percent": -2}}}, "about_the_shells": "No symmetry was imposed on the runs. The approximate point group has those of the crystal's operations that keep the nearby atoms within 0.07 Å (0.2 Å in a flexible network, if its bonds match), and the main spins and their couplings within 15%, in HSE06 or on a mesh if one was run. Spins and tensors are averaged over it, since the supercell and its k-point often have less symmetry than the defect. Where they split like nuclei by more than that, the group found is too low. A shell is the nuclei of one element that lie about as far from the defect's middle and whose principal values match within about 5% of the largest, by symmetry or by chance. Its values are their mean, and its place, neighbours and axis are those of one of them. Only the defect's own atoms, those with the most spin and the most strongly coupled are given, and none that lies nearly as close to the defect's image in the next cell. The values are for one frozen structure, whose spin can be gathered on fewer atoms than ESR finds. A real centre that hops or tunnels between like distortions shows their average, and one on another of the host's sites may differ.", "approximate_point_group": "Cs", "shells": [{"nucleus": "⁷Li", "count": 1, "role": "the defect's own", "place_Å": "0.00 0.93 1.17", "from_the_nearest_atom_with_the_most_spin_Å": 2.43, "neighbours": "3 N at 1.95 to 2.01 Å", "spin_on_each_atom": {"HSE06": 0.022, "DD-PBE0": 0.021, "r²SCAN": 0.018, "PBEsol": 0.018, "PBEsol on the mesh": 0.02}, "spin_in_its_sphere_in_HSE06": {"s": -0.001, "p": 0.002}, "isotropic_a_MHz": {"HSE06": -5.58, "DD-PBE0": -6.03, "PBEsol": -3.17, "PBEsol on the mesh": -3.56}, "axial_b_MHz": {"HSE06": 2.63, "DD-PBE0": 2.49, "r²SCAN": 2.29, "PBEsol": 1.64, "PBEsol on the mesh": 1.73}, "principal_values_in_HSE06_MHz": [-8.3, -8.11, -0.33], "axis_of_b_in_HSE06": "0.00 -0.03 1.00", "quadrupole_coupling_eQVzz/h_MHz": {"HSE06": -0.38, "DD-PBE0": -0.37, "r²SCAN": -0.38, "PBEsol": -0.31, "PBEsol on the mesh": -0.31}, "η_in_HSE06": 0.32}, {"nucleus": "⁷³Ge", "count": 1, "role": "the defect's own", "place_Å": "0.00 -0.93 -1.17", "from_the_nearest_atom_with_the_most_spin_Å": 5.12, "neighbours": "4 N at 1.83 to 1.89 Å", "spin_on_each_atom": {"HSE06": 0.001, "DD-PBE0": 0.001, "r²SCAN": 0.001, "PBEsol": 0.001, "PBEsol on the mesh": 0.001}, "isotropic_a_MHz": {"HSE06": 0.02, "DD-PBE0": 0.05, "r²SCAN": 0.13, "PBEsol": 0.19, "PBEsol on the mesh": 0.13}, "axial_b_MHz": {"HSE06": -0.07, "DD-PBE0": -0.08, "r²SCAN": -0.09, "PBEsol": -0.1, "PBEsol on the mesh": -0.09}, "principal_values_in_HSE06_MHz": [-0.12, 0.1, 0.08], "axis_of_b_in_HSE06": "0.00 -0.22 0.98", "quadrupole_coupling_eQVzz/h_MHz": {"HSE06": 22.0, "DD-PBE0": 21.7, "r²SCAN": 20.9, "PBEsol": 20.9, "PBEsol on the mesh": 20.7}, "η_in_HSE06": 0.19}, {"nucleus": "¹⁴N", "count": 1, "role": "the one with the most spin in HSE06", "place_Å": "0.00 0.93 3.60", "neighbours": "3 Ga at 1.94 Å", "spin_on_each_atom": {"HSE06": 0.794, "DD-PBE0": 0.758, "r²SCAN": 0.717, "PBEsol": 0.534, "PBEsol on the mesh": 0.566}, "spin_in_its_sphere_in_HSE06": {"s": 0.02, "p": 0.52}, "isotropic_a_MHz": {"HSE06": 29.0, "DD-PBE0": 26.0, "r²SCAN": 50.0, "PBEsol": 16.6, "PBEsol on the mesh": 17.6}, "core's_part_of_a_in_HSE06_MHz": -37.1, "axial_b_MHz": {"HSE06": 36.7, "DD-PBE0": 35.4, "r²SCAN": 33.9, "PBEsol": 24.6, "PBEsol on the mesh": 26.0}, "principal_values_in_HSE06_MHz": [102, -7.68, -7.68], "axis_of_b_in_HSE06": "0.00 -0.01 1.00", "quadrupole_coupling_eQVzz/h_MHz": {"HSE06": 4.41, "DD-PBE0": 4.14, "r²SCAN": 3.72, "PBEsol": 2.11, "PBEsol on the mesh": 2.38}, "η_in_HSE06": 0.0}, {"nucleus": "⁶⁹Ga", "count": 1, "place_Å": "0.00 -0.97 3.99", "from_the_nearest_atom_with_the_most_spin_Å": 1.94, "neighbours": "4 N at 1.93 to 1.95 Å", "spin_on_each_atom": {"HSE06": -0.005, "DD-PBE0": -0.004, "r²SCAN": -0.006, "PBEsol": 0.0, "PBEsol on the mesh": 0.0}, "spin_in_its_sphere_in_HSE06": {"s": -0.005, "p": -0.011, "d": 0.009}, "isotropic_a_MHz": {"HSE06": -96.3, "DD-PBE0": -91.9, "r²SCAN": -96.2, "PBEsol": -68.9, "PBEsol on the mesh": -70.7}, "axial_b_MHz": {"HSE06": -0.72, "DD-PBE0": -0.95, "r²SCAN": -0.68, "PBEsol": -1.7, "PBEsol on the mesh": -1.72}, "principal_values_in_HSE06_MHz": [-97.8, -95.9, -95.3], "axis_of_b_in_HSE06": "1.00 0.00 0.00", "quadrupole_coupling_eQVzz/h_MHz": {"HSE06": 14.1, "DD-PBE0": 13.8, "r²SCAN": 13.1, "PBEsol": 11.7, "PBEsol on the mesh": 11.9}, "η_in_HSE06": 0.15}, {"nucleus": "⁶⁹Ga", "count": 2, "place_Å": "-1.65 1.88 3.99", "from_the_nearest_atom_with_the_most_spin_Å": 1.94, "neighbours": "4 N at 1.93 to 1.96 Å", "spin_on_each_atom": {"HSE06": -0.006, "DD-PBE0": -0.005, "r²SCAN": -0.007, "PBEsol": -0.002, "PBEsol on the mesh": -0.003}, "spin_in_its_sphere_in_HSE06": {"s": -0.005, "p": -0.011, "d": 0.008}, "isotropic_a_MHz": {"HSE06": -94.0, "DD-PBE0": -89.5, "r²SCAN": -92.8, "PBEsol": -67.9, "PBEsol on the mesh": -70.0}, "axial_b_MHz": {"HSE06": 0.41, "DD-PBE0": 0.71, "r²SCAN": 1.06, "PBEsol": 1.83, "PBEsol on the mesh": 1.75}, "principal_values_in_HSE06_MHz": [-94.7, -94.1, -93.2], "axis_of_b_in_HSE06": "-0.11 0.04 0.99", "quadrupole_coupling_eQVzz/h_MHz": {"HSE06": 15.6, "DD-PBE0": 15.3, "r²SCAN": 14.7, "PBEsol": 13.6, "PBEsol on the mesh": 13.8}, "η_in_HSE06": 0.31}, {"nucleus": "¹⁴N", "count": 2, "place_Å": "-1.60 1.85 5.95", "from_the_nearest_atom_with_the_most_spin_Å": 2.99, "neighbours": "4 Ga at 1.94 to 1.96 Å", "spin_on_each_atom": {"HSE06": 0.044, "DD-PBE0": 0.047, "r²SCAN": 0.049, "PBEsol": 0.051, "PBEsol on the mesh": 0.051}, "spin_in_its_sphere_in_HSE06": {"s": 0.002, "p": 0.033}, "isotropic_a_MHz": {"HSE06": 4.2, "DD-PBE0": 3.78, "r²SCAN": 4.82, "PBEsol": 2.89, "PBEsol on the mesh": 3.01}, "core's_part_of_a_in_HSE06_MHz": -2.39, "axial_b_MHz": {"HSE06": 2.5, "DD-PBE0": 2.65, "r²SCAN": 2.8, "PBEsol": 2.71, "PBEsol on the mesh": 2.69}, "principal_values_in_HSE06_MHz": [9.21, 1.72, 1.68], "axis_of_b_in_HSE06": "-0.41 0.23 0.88", "quadrupole_coupling_eQVzz/h_MHz": {"HSE06": 0.21, "DD-PBE0": 0.23, "r²SCAN": 0.24, "PBEsol": 0.25, "PBEsol on the mesh": 0.23}, "η_in_HSE06": 0.39}, {"nucleus": "¹⁴N", "count": 1, "place_Å": "-0.01 -0.92 5.95", "from_the_nearest_atom_with_the_most_spin_Å": 2.99, "neighbours": "4 Ga at 1.95 Å", "spin_on_each_atom": {"HSE06": 0.045, "DD-PBE0": 0.048, "r²SCAN": 0.051, "PBEsol": 0.053, "PBEsol on the mesh": 0.052}, "spin_in_its_sphere_in_HSE06": {"s": 0.002, "p": 0.034}, "isotropic_a_MHz": {"HSE06": 3.98, "DD-PBE0": 3.52, "r²SCAN": 4.61, "PBEsol": 2.62, "PBEsol on the mesh": 2.92}, "core's_part_of_a_in_HSE06_MHz": -2.47, "axial_b_MHz": {"HSE06": 2.57, "DD-PBE0": 2.73, "r²SCAN": 2.89, "PBEsol": 2.85, "PBEsol on the mesh": 2.77}, "principal_values_in_HSE06_MHz": [9.13, 1.43, 1.4], "axis_of_b_in_HSE06": "0.00 -0.48 0.88", "quadrupole_coupling_eQVzz/h_MHz": {"HSE06": 0.29, "DD-PBE0": 0.31, "r²SCAN": 0.31, "PBEsol": 0.3, "PBEsol on the mesh": 0.27}, "η_in_HSE06": 0.33}, {"nucleus": "⁶⁹Ga", "count": 2, "place_Å": "3.19 0.92 6.58", "from_the_nearest_atom_with_the_most_spin_Å": 4.36, "neighbours": "4 N at 1.94 to 1.96 Å", "spin_on_each_atom": {"HSE06": 0.001, "DD-PBE0": 0.001, "r²SCAN": 0.001, "PBEsol": 0.001, "PBEsol on the mesh": 0.001}, "spin_in_its_sphere_in_HSE06": {"p": 0.001, "d": 0.001}, "isotropic_a_MHz": {"HSE06": -6.21, "DD-PBE0": -6.54, "r²SCAN": -8.81, "PBEsol": -7.71, "PBEsol on the mesh": -7.2}, "axial_b_MHz": {"HSE06": 0.82, "DD-PBE0": 0.89, "r²SCAN": 0.89, "PBEsol": 0.96, "PBEsol on the mesh": 1.01}, "principal_values_in_HSE06_MHz": [-7.19, -6.86, -4.58], "axis_of_b_in_HSE06": "0.78 -0.59 0.22", "quadrupole_coupling_eQVzz/h_MHz": {"HSE06": 2.89, "DD-PBE0": 2.9, "r²SCAN": 3.01, "PBEsol": 3.17, "PBEsol on the mesh": 3.09}, "η_in_HSE06": 0.58}], "agreement_between_methods": {"about": "Each is against HSE06. The overlap is 1 − Σ|s − s′|/Σ(|s| + |s′|) over all atoms, and is 1 where their spins are the same. The counts and the mean are over the shells above that have a principal value of 5 MHz or more in HSE06, and the mean is of the changes' sizes, in the principal value whose axis lies nearest to that of HSE06's largest.", "DD-PBE0": {"overlap_of_the_atoms'_spins": 0.97, "shells_with_the_same_sign_of_a": "7 of 7", "same_strongest_shell": true, "mean_change_in_the_largest_principal_value_percent": 4}, "r²SCAN": {"overlap_of_the_atoms'_spins": 0.92, "shells_with_the_same_sign_of_a": "6 of 6", "same_strongest_shell": true, "mean_change_in_the_largest_principal_value_percent": 14}, "PBEsol": {"overlap_of_the_atoms'_spins": 0.75, "shells_with_the_same_sign_of_a": "7 of 7", "same_strongest_shell": false, "mean_change_in_the_largest_principal_value_percent": 24}}, "host_crystal": {"space_group": "P6_3mc", "primitive_cell_Å": ["3.1839 0.0000 0.0000", "-1.5920 2.7574 0.0000", "0.0000 0.0000 5.1846"], "supercell_matrix": [[3, -1, 1], [-2, -3, 2], [1, -2, -2]], "nearest_image_Å": 12.6}, "run_times": ["a rough start in PBEsol or PBEsol+U, an HSE06 relaxation, and the couplings in HSE06 and then in the three other methods, and in PBEsol on a mesh, in VASP (156 atoms): 7,514 s on 32 vCPUs (AMD EPYC)."]}